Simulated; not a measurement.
{"material": "amorphous SiO₂/largely crystalline HfO₂ with an oxide layer of 75% P and 25% Y", "family": "dipole layers between amorphous silica and largely crystalline hafnia", "design": {"dopant": "P", "codopant": "Y", "share": 25}, "added_cations_1e14_per_cm2": {"P": 5.44, "Y": 1.81}, "method": "Learned potentials made this structure. NEP89 quenched the two films, and PET-MAD relaxed them, and then, with every mass set to 25 u, melted the middle of the stack at 5000 K, held it at 3200 K for 4.5 ps, cooled it to 1400 K in 9 ps and then to 100 K, and relaxed it. r²SCAN at 500 eV (PAW, Γ point, dipole correction) then relaxed it for up to 12 steps, towards 0.12 eV/Å. Atoms tagged 0 stayed where the potentials put them, and those tagged 2 moved as one body. The undoped stacks' and crystalline oxides' values were calculated beforehand in the DFT code, with the same PAW files. A threshold shift is the vacuum step of a blank, which is the same stack with a layer of HfO₂, less this stack's. Each film's order is measured by the strongest Bragg peak of its outermost 12 cations, which is 1 in a perfect crystal. With only that many atoms, even a glass has a sizeable peak by chance. They are mostly atoms that are held during the melt, so either film can be less ordered nearer the layer. A cell counts only if a chain of bonds to oxygen joins the silica to the hafnia. By our own rule, a bond is within 1.25 times the sum of two covalent radii, or 3.1 Å for Ag, Cd, Hg, Tl, Pb, Bi and Po. This test wasn't applied to the blank's cells, or to those of the check against measurements. In trials with P alone, no chain of bonds joined the silica to the hafnia in 3 of 16 cells. The shift of such a cell is that of two separate faces with the oxide between them, and not of a bonded gate stack.", "check_against_measurements": "This method missed its check: for six elements, differences between mean shifts were 0.32 V off, where 0.25 was allowed and predicting no change gives 0.44. That supports a large change's direction, and not its size. The other quantities are unchecked. No measured shift was compared for P. Measured with Y alone, in other stacks: −0.14 V for 0.1 nm of its oxide, and −0.22 V for 0.7 nm (Zheng et al., IEEE Transactions on Electron Devices, 2022).", "limits": "There is no silicon channel, gate metal or fixed charge, and the layer was put at the interface by hand. The potentials have no explicit long-range electrostatics. PET-MAD's energies favour large dipoles more than r²SCAN's do, so it probably exaggerates differences between layers. The slab's free faces can set its gap. The melt's height is fixed by an assumed volume for each oxide, which the added thickness mostly repeats.", "zero_of_the_shifts": "The blank only adds HfO₂ to HfO₂, which should shift nothing, yet its vacuum step lies 0.26 ± 0.05 V from that of the stack with no layer, for an unknown cause. So the zero of these shifts is unsure by about that much, and those from the blank were mostly more negative than the measured ones.", "threshold_shift_of_all_cells_V": {"mean": -0.42, "standard_error": 0.111, "cells": 114, "mean_from_the_stack_with_no_layer": -0.139}, "r2SCAN": {"vacuum_step_hafnia_less_silica_eV": -1.917, "slab_gap_eV": 3.373, "highest_filled_state_shares": {"Si": 0.05, "O": 0.95, "Hf": 0.0, "P": 0.0, "Y": 0.0}, "lowest_empty_state_shares": {"Si": 0.0, "O": 0.39, "Hf": 0.6, "P": 0.0, "Y": 0.0}, "threshold_shift_V": 0.004, "largest_force_left_eV_per_angstrom": 0.4, "dopants": {"P": {"effective_coordination_number": 3.88, "oxygen_bond_angstrom": 1.535, "share_of_its_oxygens_on_Si": 0.35, "share_of_its_oxygens_on_Hf": 0.43}, "Y": {"effective_coordination_number": 5.63, "oxygen_bond_angstrom": 2.301, "share_of_its_oxygens_on_Si": 0.0, "share_of_its_oxygens_on_Hf": 0.7}}, "strongest_Bragg_peak_of_the_outermost": {"Hf": 1.0, "Si": 0.78}, "fewest_bonds_to_cut_to_part_the_films": 5, "Si_O_Si_bridges": 44, "oxygens_on_one_Si": 9, "O_O_bonds": 0}, "structure_from_the_learned_potentials": {"cell_angstrom": [10.5, 10.5, 30.0], "elements": "Si Si O O O O Si Si O Si Si Si O O Si O O O O O Si Si Si O Si Si O O Si Si O Si O O O O O Si Si O O O O O O O O O O O Si O Si O O O Si O O O Si O O O O O O O O Si Si O O O O O O O O Hf Hf O Hf Hf O O Hf O O Hf Hf O O O Hf O O O O O O O Hf O O Hf Hf Hf Hf O O Hf Hf O O O Hf Hf O O O O O O Hf O O Hf Hf O O O O Hf O O Hf O O O Hf O Hf O O O P O O O O P O O O O O P O Y P P O O Y O O O P O", "tags": "01010001011101111101010101100000111011110001101110110101101000011001101012222211222222211221121212121111111222211221222111212212121221111122111111111111111111111111111111", "positions_angstrom": [[0.085, 1.847, 6.271], [1.039, 8.151, 9.336], [5.733, 1.923, 8.934], [10.483, 5.496, 11.663], [9.48, 2.924, 5.64], [9.494, 8.159, 6.211], [8.336, 3.964, 6.267], [1.379, 10.248, 11.874], [6.788, 7.422, 5.981], [4.901, 3.467, 11.281], [6.845, 1.674, 10.047], [2.38, 2.02, 11.961], [6.843, 3.628, 5.692], [3.64, 7.388, 12.255], [4.807, 8.097, 11.347], [9.704, 3.424, 12.928], [6.191, 7.402, 11.733], [10.214, 10.149, 12.097], [8.656, 5.58, 6.162], [9.538, 7.7, 12.895], [0.212, 9.227, 6.562], [0.014, 3.891, 11.499], [4.4, 2.756, 8.539], [7.935, 5.959, 10.615], [8.275, 7.118, 6.643], [8.744, 7.16, 9.753], [1.38, 8.928, 10.7], [4.267, 8.167, 5.2], [3.259, 9.254, 5.95], [3.869, 7.798, 8.318], [1.657, 8.867, 5.839], [5.261, 3.991, 5.953], [6.09, 4.906, 15.877], [9.871, 3.519, 10.074], [2.193, 9.285, 13.05], [4.216, 2.88, 5.328], [4.968, 9.543, 12.022], [6.375, 10.294, 12.304], [6.734, 5.903, 11.754], [3.958, 3.436, 9.923], [1.594, 2.156, 5.722], [10.28, 0.24, 6.075], [2.362, 7.375, 8.746], [4.635, 8.014, 9.746], [2.268, 0.8, 10.835], [8.092, 7.309, 8.263], [8.318, 1.652, 9.402], [3.88, 2.673, 12.285], [6.392, 2.802, 11.131], [3.715, 9.208, 7.52], [6.984, 4.592, 14.535], [8.616, 8.541, 10.593], [5.203, 6.975, 5.879], [7.228, 5.612, 13.295], [8.313, 3.641, 7.847], [7.692, 9.531, 12.845], [9.045, 9.045, 12.083], [0.012, 2.103, 7.873], [10.354, 7.006, 9.504], [4.516, 6.73, 7.319], [3.172, 1.799, 5.999], [5.078, 5.465, 5.253], [3.427, 1.845, 7.61], [10.251, 5.499, 14.239], [1.509, 3.354, 11.58], [3.462, 0.288, 5.443], [4.916, 3.97, 7.566], [5.905, 0.893, 13.396], [6.774, 0.29, 10.828], [9.313, 2.744, 8.741], [0.015, 6.452, 12.945], [0.502, 9.185, 8.181], [8.439, 9.422, 21.169], [4.336, 4.259, 22.987], [1.86, 2.504, 24.745], [4.668, 6.009, 24.799], [9.918, 2.502, 24.8], [1.86, 6.006, 24.746], [4.27, 0.514, 20.083], [4.543, 3.453, 16.559], [3.226, 9.506, 23.272], [7.108, 9.507, 24.744], [5.814, 7.755, 24.374], [0.562, 4.251, 24.375], [4.336, 0.757, 22.988], [1.808, 7.756, 22.786], [0.561, 7.752, 24.374], [8.346, 6.042, 21.143], [5.791, 3.023, 20.643], [0.564, 0.752, 24.375], [8.476, 9.505, 23.272], [0.851, 5.826, 17.427], [4.541, 2.059, 18.127], [9.588, 0.753, 22.987], [4.236, 4.374, 20.207], [7.059, 7.752, 22.787], [0.872, 8.963, 16.937], [1.86, 9.504, 24.745], [0.536, 9.95, 20.782], [7.11, 6.008, 24.747], [10.39, 4.0, 19.056], [2.932, 9.308, 21.119], [7.449, 4.286, 20.536], [3.177, 7.742, 14.79], [2.527, 4.112, 19.134], [1.245, 8.038, 20.668], [1.238, 4.106, 20.639], [3.225, 6.008, 23.272], [5.811, 0.755, 24.375], [4.668, 9.505, 24.799], [7.106, 2.504, 24.744], [4.098, 9.012, 19.294], [9.845, 5.883, 18.699], [9.919, 6.003, 24.797], [1.808, 4.255, 22.789], [7.578, 7.612, 18.655], [8.475, 2.502, 23.273], [8.476, 6.003, 23.272], [4.666, 2.508, 24.8], [0.266, 3.288, 15.288], [3.046, 2.709, 21.187], [2.375, 7.963, 19.062], [9.586, 4.251, 22.988], [5.737, 8.978, 20.464], [3.226, 2.507, 23.272], [7.058, 0.754, 22.788], [0.519, 2.083, 20.701], [5.811, 4.256, 24.376], [9.402, 0.739, 20.368], [7.056, 4.257, 22.789], [4.644, 7.367, 18.068], [1.808, 0.757, 22.787], [9.587, 7.754, 22.985], [7.286, 7.834, 20.71], [3.076, 4.766, 16.321], [5.913, 5.804, 20.183], [6.069, 1.004, 20.741], [0.489, 6.099, 20.473], [4.337, 7.757, 22.986], [9.918, 9.503, 24.799], [2.181, 0.839, 20.672], [3.118, 5.711, 21.173], [6.144, 6.037, 17.912], [7.885, 4.921, 18.671], [5.006, 4.474, 18.248], [8.461, 4.15, 15.083], [10.253, 9.254, 17.872], [8.813, 9.155, 17.057], [5.382, 5.003, 11.534], [10.073, 0.138, 18.48], [2.881, 1.978, 16.45], [6.561, 1.795, 14.497], [7.508, 0.753, 19.54], [3.778, 10.182, 17.572], [10.174, 8.142, 18.994], [8.423, 2.538, 21.164], [6.77, 7.622, 16.373], [2.678, 7.888, 13.381], [9.013, 6.669, 16.892], [2.559, 7.045, 16.889], [8.05, 7.806, 17.118], [3.366, 1.16, 17.694], [2.14, 1.234, 18.645], [6.398, 3.256, 13.82], [1.336, 3.672, 17.233], [5.538, 1.927, 15.626], [7.934, 1.429, 14.836], [1.583, 1.115, 13.024], [9.833, 4.002, 14.384], [1.53, 6.875, 13.207]]}, "structure_after_r2SCAN": {"cell_angstrom": [10.5, 10.5, 30.0], "elements": "Si Si O O O O Si Si O Si Si Si O O Si O O O O O Si Si Si O Si Si O O Si Si O Si O O O O O Si Si O O O O O O O O O O O Si O Si O O O Si O O O Si O O O O O O O O Si Si O O O O O O O O Hf Hf O Hf Hf O O Hf O O Hf Hf O O O Hf O O O O O O O Hf O O Hf Hf Hf Hf O O Hf Hf O O O Hf Hf O O O O O O Hf O O Hf Hf O O O O Hf O O Hf O O O Hf O Hf O O O P O O O O P O O O O O P O Y P P O O Y O O O P O", "tags": "01010001011101111101010101100000111011110001101110110101101000011001101012222211222222211221121212121111111222211221222111212212121221111122111111111111111111111111111111", "positions_angstrom": [[0.085, 1.847, 6.271], [1.038, 8.136, 9.317], [5.733, 1.923, 8.934], [10.772, 5.513, 11.599], [9.48, 2.924, 5.64], [9.494, 8.159, 6.211], [8.336, 3.964, 6.267], [1.414, 10.2, 11.86], [6.788, 7.422, 5.981], [4.92, 3.412, 11.274], [6.846, 1.629, 10.039], [2.432, 1.942, 11.915], [6.843, 3.628, 5.692], [3.587, 7.326, 12.062], [4.845, 8.038, 11.286], [9.784, 3.419, 12.728], [6.217, 7.32, 11.669], [10.249, 10.134, 12.07], [8.656, 5.58, 6.162], [9.688, 7.659, 12.837], [0.212, 9.227, 6.562], [0.152, 3.914, 11.369], [4.4, 2.756, 8.539], [8.0, 5.901, 10.531], [8.275, 7.118, 6.643], [8.787, 7.132, 9.712], [1.365, 8.867, 10.704], [4.267, 8.167, 5.2], [3.259, 9.254, 5.95], [3.869, 7.798, 8.318], [1.657, 8.867, 5.839], [5.261, 3.991, 5.953], [6.288, 4.908, 15.662], [9.924, 3.603, 9.983], [2.24, 9.228, 13.02], [4.216, 2.88, 5.328], [5.009, 9.444, 12.038], [6.426, 10.196, 12.265], [6.789, 5.836, 11.636], [3.965, 3.415, 9.931], [1.594, 2.156, 5.722], [10.28, 0.24, 6.075], [2.362, 7.375, 8.746], [4.696, 8.02, 9.693], [2.356, 0.699, 10.821], [8.092, 7.309, 8.263], [8.341, 1.663, 9.445], [3.917, 2.608, 12.284], [6.405, 2.732, 11.146], [3.715, 9.208, 7.52], [7.13, 4.514, 14.336], [8.669, 8.495, 10.574], [5.203, 6.975, 5.879], [7.398, 5.516, 13.12], [8.313, 3.641, 7.847], [7.737, 9.423, 12.799], [9.12, 8.995, 12.057], [0.012, 2.103, 7.873], [10.382, 6.961, 9.443], [4.516, 6.73, 7.319], [3.172, 1.799, 5.999], [5.078, 5.465, 5.253], [3.427, 1.845, 7.61], [10.307, 5.408, 14.127], [1.594, 3.263, 11.442], [3.462, 0.288, 5.443], [4.916, 3.97, 7.566], [5.964, 0.797, 13.373], [6.768, 0.219, 10.783], [9.313, 2.744, 8.741], [0.178, 6.423, 12.914], [0.502, 9.185, 8.181], [8.789, 9.193, 20.769], [4.699, 4.045, 22.58], [2.222, 2.289, 24.338], [5.032, 5.794, 24.391], [10.281, 2.287, 24.392], [2.223, 5.792, 24.338], [4.596, 0.334, 19.686], [4.883, 3.289, 16.235], [3.589, 9.291, 22.864], [7.471, 9.293, 24.336], [6.176, 7.54, 23.966], [0.925, 4.037, 23.967], [4.699, 0.542, 22.581], [2.171, 7.542, 22.379], [0.924, 7.538, 23.966], [8.718, 5.828, 20.738], [6.144, 2.802, 20.254], [0.927, 0.538, 23.967], [8.84, 9.29, 22.864], [1.168, 5.614, 17.076], [4.767, 1.956, 17.833], [9.951, 0.539, 22.58], [4.57, 4.141, 19.83], [7.422, 7.538, 22.379], [1.237, 8.759, 16.543], [2.222, 9.29, 24.338], [0.887, 9.749, 20.388], [7.473, 5.793, 24.339], [10.682, 3.808, 18.708], [3.288, 9.106, 20.726], [7.8, 4.069, 20.134], [3.559, 7.744, 14.594], [2.834, 3.92, 18.768], [1.594, 7.837, 20.269], [1.554, 3.912, 20.253], [3.588, 5.794, 22.865], [6.174, 0.54, 23.967], [5.031, 9.29, 24.391], [7.469, 2.29, 24.336], [4.454, 8.842, 18.902], [10.162, 5.695, 18.333], [10.282, 5.788, 24.389], [2.171, 4.041, 22.381], [7.933, 7.448, 18.276], [8.838, 2.288, 22.866], [8.839, 5.789, 22.864], [5.029, 2.294, 24.393], [0.391, 3.163, 15.055], [3.389, 2.496, 20.789], [2.726, 7.793, 18.671], [9.949, 4.036, 22.581], [6.09, 8.822, 20.095], [3.589, 2.293, 22.864], [7.421, 0.54, 22.38], [0.863, 1.87, 20.294], [6.174, 4.042, 23.968], [9.746, 0.518, 19.959], [7.419, 4.042, 22.382], [4.992, 7.215, 17.717], [2.172, 0.543, 22.38], [9.95, 7.54, 22.577], [7.601, 7.606, 20.315], [3.384, 4.557, 15.97], [6.273, 5.626, 19.84], [6.412, 0.773, 20.353], [0.845, 5.911, 20.088], [4.7, 7.542, 22.578], [10.281, 9.288, 24.391], [2.519, 0.641, 20.256], [3.48, 5.508, 20.779], [6.468, 5.886, 17.574], [8.196, 4.733, 18.284], [5.308, 4.326, 17.913], [8.56, 3.988, 14.905], [10.615, 9.054, 17.47], [9.189, 8.955, 16.652], [5.423, 4.946, 11.496], [10.428, -0.062, 18.079], [3.271, 1.77, 16.025], [6.841, 1.71, 14.287], [7.844, 0.531, 19.151], [4.157, 10.032, 17.193], [10.53, 7.95, 18.6], [8.775, 2.326, 20.764], [7.111, 7.512, 15.989], [2.806, 7.857, 13.307], [9.322, 6.467, 16.519], [2.882, 6.838, 16.552], [8.39, 7.628, 16.729], [3.687, 0.988, 17.308], [2.429, 1.025, 18.215], [6.346, 3.197, 13.768], [1.654, 3.464, 16.863], [6.197, 1.746, 15.675], [8.278, 1.462, 14.153], [1.62, 1.075, 12.993], [9.934, 3.902, 14.201], [1.648, 6.838, 13.43]]}, "notes_on_the_results": {"note": "This is one small cell. Its step scatters from cell to cell by 0.6 to 1.2 V, depending on the layer, so only the mean of many is a prediction. A state's shares are as the DFT code divides it among the atoms, and another division would give other shares. In 26 of the 114 cells in the mean, cutting 3 bonds or fewer would part the two films. The other 88 have a mean shift of −0.44 ± 0.13 V."}, "run_times": ["melt and quench of 2 cells with the learned potential PET-MAD, 64 runs (170 atoms): 2,610 to 5,539 s each on 4 vCPUs (AMD EPYC, Intel Xeon).", "r²SCAN relaxation, 128 runs (170 atoms): 126 to 662 s each on 16 vCPUs (AMD EPYC, Intel Xeon).", "HSE06 single point, 3 runs (170 atoms): 481 to 887 s each on 16 vCPUs (AMD EPYC, Intel Xeon)."]}